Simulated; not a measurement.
{"formula": "Sc4Ga2Al5", "space_group": "P2/m", "property": "orbital make-up of the electronic states", "method": {"name": "r²SCAN, with Löwdin's projections of the states", "program": "our DFT code", "known_error": "In our tests on 61 crystals, our DFT code and VASP agreed within 0.05 eV on a centre and 1 point on a share nine times in ten, but another choice of orbitals often changes a share by 10 to 60% of itself, and typically moves a centre by 0.1 eV, or by 0.3 for an early metal's d and 0.7 for a metal's p."}, "notes": ["Our DFT code projects the states on free atoms' orbitals, made orthogonal by Löwdin's method, and our own script averages over energy, so counts and shares are approximate.", "A shell's centre is the mean energy of the middle 80% of its filled states, over all its element's atoms, and its marks are the means around their 10% and 90% points. Its count includes its share of the bonds, so a formally empty shell has one too.", "Energies are from the Fermi level, and states are counted down to −17 eV. A shell may have gaps between its marks, so its centre is a mean and needn't be a level. Weight in a distant band can pull a mark far out, and the centre too.", "Densities of states are of both spins, and are converged to about 5%, except beside narrow peaks and in dips. Those at the Fermi level are averaged over about 0.1 eV, so beside a steep edge they take in its tail.", "The rest of the states lies in shells that aren't named, such as most elements' outer s, or in no orbital, as between the atoms. Most metals' empty p shells aren't projected on, so their neighbours' counts and shares take in part of that weight.", "The d shell of Sc is wide enough to take in part of the neighbours' states, so its weight in the filled states and at the Fermi level can be too high."], "structure": {"cell": {"a": 7.094, "b": 3.143, "c": 9.179, "beta": 94.39}, "sites": [["Sc", "2m", 0.2235, 0, 0.5568], ["Sc", "2m", 0.3325, 0, 0.1149], ["Ga", "2n", 0.4387, 0.5, 0.365], ["Al", "1b", 0, 0.5, 0], ["Al", "2n", 0.0628, 0.5, 0.2967], ["Al", "2n", 0.3051, 0.5, 0.835]], "relaxed_in": "r²SCAN", "starting_structure": "a calculated one from the Alexandria database"}, "values": {"filled_shells": {"Sc 3d": {"electrons_per_atom": 1.9, "centre_eV": -1.65, "lower_mark_eV": -5.0, "upper_mark_eV": -0.2}, "Ga 4s": {"electrons_per_atom": 1.1, "centre_eV": -6.88, "lower_mark_eV": -9.4, "upper_mark_eV": -2.7}, "Ga 4p": {"electrons_per_atom": 2.4, "centre_eV": -3.13, "lower_mark_eV": -7.1, "upper_mark_eV": -0.7}, "Al 3p": {"electrons_per_atom": 2.3, "centre_eV": -2.75, "lower_mark_eV": -6.6, "upper_mark_eV": -0.6}}, "states_at_the_fermi_level_per_eV_per_atom": 0.52, "mean_states_per_eV_per_atom_in_ranges_from_the_fermi_level": {"−1.5 to 0 eV": 0.57, "−0.3 to 0 eV": 0.57, "0 to 0.3 eV": 0.5, "0 to 1.5 eV": 0.49}, "shares_at_the_fermi_level_percent": {"Sc 3d": 60, "Al 3p": 23, "Ga 4p": 9, "Ga 4s": 1, "the rest": 7}, "states_at_the_fermi_level_per_eV_per_atom_of_its_element": {"Sc 3d": 0.85, "Ga 4s": 0.021, "Ga 4p": 0.25, "Al 3p": 0.27}}, "ground_state": {"method": "r²SCAN", "program": "our DFT code", "energy_above_hull_meV_per_atom": 103, "magnetic_order": "none"}, "notes_on_the_results": {"notes": ["Within 1.5 eV of the Fermi level the density of states, per eV and atom and averaged over about 0.1 eV, is highest (0.69) at the upper end of that range. Within 1.5 eV of the Fermi level it is lowest (0.30) at +0.55 eV."]}, "run_times": {"this_property": ["Our DFT code, r²SCAN single point with density of states (11 atoms, 220 k-points, 1,470-point k-mesh for the density of states): 31 s on 16 vCPUs (AMD EPYC)."]}}